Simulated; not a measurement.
{"material": "amorphous SiO₂/largely crystalline HfO₂ with an oxide layer of 75% B and 25% P", "family": "dipole layers between amorphous silica and largely crystalline hafnia", "design": {"dopant": "P", "codopant": "B", "share": 75}, "added_cations_1e14_per_cm2": {"B": 5.44, "P": 1.81}, "method": "Learned potentials made this structure. NEP89 quenched the two films, and PET-MAD relaxed them, and then, with every mass set to 25 u, melted the middle of the stack at 5000 K, held it at 3200 K for 4.5 ps, cooled it to 1400 K in 9 ps and then to 100 K, and relaxed it. r²SCAN at 500 eV (PAW, Γ point, dipole correction) then relaxed it for up to 12 steps, towards 0.12 eV/Å. Atoms tagged 0 stayed where the potentials put them, and those tagged 2 moved as one body. The undoped stacks' and crystalline oxides' values were calculated beforehand in the DFT code, with the same PAW files. A threshold shift is the vacuum step of a blank, which is the same stack with a layer of HfO₂, less this stack's. In trials with P alone, no chain of bonds joined the silica to the hafnia in 3 of 16 cells. The shift of such a cell is that of two separate faces with the oxide between them, and not of a bonded gate stack.", "check_against_measurements": "This method missed its check: for six elements, differences between mean shifts were 0.32 V off, where 0.25 was allowed and predicting no change gives 0.44. That supports a large change's direction, and not its size. The other quantities are unchecked. No measured shift was compared for B. No measured shift was compared for P.", "limits": "There is no silicon channel, gate metal or fixed charge, and the layer was put at the interface by hand. The potentials have no explicit long-range electrostatics. PET-MAD's energies favour large dipoles more than r²SCAN's do, so it probably exaggerates differences between layers. The slab's free faces can set its gap. The melt's height is fixed by an assumed volume for each oxide, which the added thickness mostly repeats.", "note": "This is one small glass. Its step scatters from glass to glass by 0.6 to 1.2 V, depending on the layer, so only the mean of many is a prediction. A state's shares are as the DFT code divides it among the atoms, and another division would give other shares.", "zero_of_the_shifts": "The blank only adds HfO₂ to HfO₂, which should shift nothing, yet its vacuum step lies 0.26 ± 0.05 V from that of the stack with no layer, for an unknown cause. So the zero of these shifts is unsure by about that much, and those from the blank were mostly more negative than the measured ones.", "threshold_shift_of_all_cells_V": {"mean": -0.31, "standard_error": 0.099, "cells": 124, "mean_from_the_stack_with_no_layer": -0.061}, "r2SCAN": {"vacuum_step_hafnia_less_silica_eV": -0.422, "slab_gap_eV": 4.269, "highest_filled_state_shares": {"O": 0.95, "Si": 0.0, "Hf": 0.05, "B": 0.0, "P": 0.0}, "lowest_empty_state_shares": {"O": 0.61, "Si": 0.37, "Hf": 0.01, "B": 0.0, "P": 0.0}, "threshold_shift_V": -0.544, "largest_force_left_eV_per_angstrom": 0.101, "dopants": {"B": {"effective_coordination_number": 2.98, "oxygen_bond_angstrom": 1.368, "share_of_its_oxygens_on_Si": 0.41, "share_of_its_oxygens_on_Hf": 0.53}, "P": {"effective_coordination_number": 3.92, "oxygen_bond_angstrom": 1.533, "share_of_its_oxygens_on_Si": 0.25, "share_of_its_oxygens_on_Hf": 0.75}}, "Si_O_Si_bridges": 43, "oxygens_on_one_Si": 10, "O_O_bonds": 0}, "HSE06_on_that_structure": {"vacuum_step_hafnia_less_silica_eV": -0.506, "slab_gap_eV": 5.226}, "structure_from_the_learned_potentials": {"cell_angstrom": [10.5, 10.5, 29.0], "elements": "O Si Si Si O O O Si O O O O O O O Si O O Si Si O O Si O O Si O O Si O Si O Si O Si O O O Si O O O O O Si Si O O O Si O O O O Si O O Si O O O O O Si O Si O Si Si Si O O O O Hf O O O Hf Hf O Hf O Hf Hf O O Hf O O O O Hf O O O O Hf Hf O O O Hf O O Hf O O O O Hf O Hf Hf O O Hf Hf Hf O O O O O O O O O Hf O O Hf Hf Hf Hf O O O O Hf O O O O B O O B O O O P O O O B B B P O O O B O O O", "tags": "0001010110010101001110110111000101111000000100001001010101111010110001011212121111122222121211121222222211212221121212112122121111212212112221111111111111111111111111", "positions_angstrom": [[7.743, 0.365, 5.585], [9.655, 6.299, 8.204], [7.18, 1.645, 6.46], [8.297, 6.88, 11.093], [1.966, 5.513, 5.787], [2.901, 3.89, 9.801], [10.245, 7.582, 7.419], [2.181, 9.316, 10.317], [1.166, 10.485, 10.851], [6.762, 8.245, 5.39], [7.498, 1.3, 8.038], [9.452, 1.445, 10.051], [8.402, 5.485, 7.553], [7.078, 2.056, 11.305], [0.429, 5.288, 8.125], [9.018, 0.172, 13.851], [3.124, 0.401, 6.811], [3.268, 7.054, 7.549], [10.192, 7.928, 13.368], [2.131, 3.817, 11.23], [6.684, 7.314, 11.107], [9.973, 4.476, 5.833], [5.201, 6.518, 11.264], [5.246, 3.656, 14.961], [5.882, 6.712, 7.378], [2.109, 6.818, 11.827], [9.18, 7.825, 12.099], [7.426, 10.228, 10.125], [1.796, 0.036, 7.681], [5.55, 1.588, 6.261], [4.544, 6.226, 8.136], [1.668, 7.83, 10.652], [3.195, 3.532, 8.228], [9.063, 6.754, 9.672], [7.161, 5.136, 12.946], [2.258, 4.343, 15.946], [5.706, 5.268, 12.22], [1.057, 1.199, 8.576], [6.973, 10.341, 8.587], [4.412, 6.795, 5.251], [4.245, 4.676, 7.754], [9.366, 8.758, 5.399], [4.045, 2.17, 8.336], [3.761, 6.886, 12.028], [7.913, 9.271, 5.98], [8.308, 4.665, 6.156], [7.144, 5.593, 5.352], [2.264, 9.379, 8.727], [2.894, 3.542, 12.646], [2.872, 6.86, 5.972], [5.365, 10.351, 8.229], [4.741, 6.319, 9.735], [7.734, 9.245, 7.628], [3.684, 9.45, 10.919], [6.051, 6.814, 5.766], [1.029, 2.646, 10.966], [7.751, 3.126, 6.13], [8.206, 0.93, 10.93], [10.05, 9.4, 14.007], [5.789, 9.84, 12.666], [9.645, 6.841, 14.587], [1.903, 3.441, 7.216], [8.31, 5.423, 11.86], [0.908, 4.65, 6.693], [1.565, 5.342, 11.463], [4.347, 10.366, 12.061], [0.64, 10.018, 6.71], [0.274, 8.526, 6.219], [4.538, 0.976, 7.379], [0.567, 1.338, 10.125], [1.712, 7.989, 5.581], [8.9, 0.406, 12.268], [0.625, 5.364, 17.874], [2.155, 5.703, 21.928], [10.318, 2.221, 19.527], [10.128, 2.208, 21.721], [7.027, 10.134, 17.725], [2.156, 9.204, 21.931], [4.673, 2.333, 19.511], [4.894, 5.523, 19.674], [5.997, 5.28, 17.734], [10.066, 5.826, 19.59], [9.529, 1.475, 14.622], [3.622, 9.202, 23.328], [6.286, 0.46, 22.226], [7.401, 2.211, 21.929], [4.873, 5.709, 21.744], [6.286, 7.458, 22.226], [8.432, 2.835, 16.251], [4.916, 0.456, 23.701], [7.761, 7.91, 15.964], [7.732, 3.96, 23.745], [0.192, 8.973, 19.411], [3.728, 0.642, 19.815], [3.75, 5.835, 17.919], [7.398, 9.209, 21.931], [0.966, 2.469, 18.0], [3.621, 2.202, 23.328], [8.878, 2.208, 23.309], [10.171, 7.458, 23.676], [7.73, 0.461, 23.744], [10.127, 5.707, 21.721], [3.62, 5.703, 23.326], [4.873, 9.208, 21.745], [0.947, 7.21, 20.18], [2.278, 3.927, 18.215], [2.473, 7.452, 23.744], [8.648, 1.043, 19.023], [2.474, 3.953, 23.744], [4.917, 7.454, 23.701], [1.042, 0.453, 22.209], [8.873, 4.056, 19.007], [0.544, 5.424, 15.93], [1.042, 3.953, 22.206], [4.33, 9.158, 17.665], [2.473, 0.452, 23.749], [7.534, 3.881, 17.63], [8.878, 5.707, 23.308], [2.142, 8.672, 16.908], [7.256, 6.249, 14.186], [10.172, 3.954, 23.677], [9.192, 7.512, 19.168], [10.169, 0.458, 23.677], [4.917, 3.956, 23.702], [2.911, 1.519, 14.978], [4.874, 2.21, 21.745], [2.281, 8.796, 19.032], [7.526, 10.226, 14.317], [4.063, 9.234, 19.678], [5.352, 7.487, 19.936], [2.156, 2.202, 21.93], [5.928, 8.78, 16.591], [1.041, 7.454, 22.206], [8.877, 9.207, 23.309], [3.293, 3.322, 14.586], [7.4, 5.708, 21.929], [1.594, 7.076, 15.941], [0.618, 0.436, 20.08], [7.732, 7.457, 23.743], [6.286, 3.958, 22.227], [10.127, 9.208, 21.721], [0.826, 3.97, 20.094], [10.252, 3.739, 15.004], [3.829, 2.772, 17.784], [9.419, 2.713, 15.283], [6.33, 0.489, 19.979], [4.838, 1.201, 11.241], [4.909, 6.013, 17.177], [5.133, 6.953, 16.259], [3.484, 4.044, 19.913], [2.497, 9.75, 15.33], [7.19, 0.763, 18.726], [1.186, 7.361, 13.092], [6.105, 3.962, 20.068], [7.272, 3.712, 13.671], [6.24, 9.927, 13.961], [2.901, 0.232, 14.531], [5.856, 1.844, 11.875], [8.233, 6.644, 15.334], [5.379, 9.678, 14.976], [6.524, 2.096, 18.189], [0.358, 9.227, 17.475], [6.051, 3.162, 14.0], [3.252, 0.009, 13.21], [5.556, 2.168, 13.194], [8.58, 5.546, 16.329]]}, "structure_after_r2SCAN": {"cell_angstrom": [10.5, 10.5, 29.0], "elements": "O Si Si Si O O O Si O O O O O O O Si O O Si Si O O Si O O Si O O Si O Si O Si O Si O O O Si O O O O O Si Si O O O Si O O O O Si O O Si O O O O O Si O Si O Si Si Si O O O O Hf O O O Hf Hf O Hf O Hf Hf O O Hf O O O O Hf O O O O Hf Hf O O O Hf O O Hf O O O O Hf O Hf Hf O O Hf Hf Hf O O O O O O O O O Hf O O Hf Hf Hf Hf O O O O Hf O O O O B O O B O O O P O O O B B B P O O O B O O O", "tags": "0001010110010101001110110111000101111000000100001001010101111010110001011212121111122222121211121222222211212221121212112122121111212212112221111111111111111111111111", "positions_angstrom": [[7.743, 0.365, 5.585], [9.655, 6.299, 8.204], [7.18, 1.645, 6.46], [8.316, 6.725, 11.089], [1.966, 5.513, 5.787], [2.911, 3.864, 9.798], [10.245, 7.582, 7.419], [2.245, 9.241, 10.306], [1.271, 10.436, 10.863], [6.762, 8.245, 5.39], [7.498, 1.3, 8.038], [9.492, 1.311, 10.134], [8.402, 5.485, 7.553], [7.138, 1.861, 11.406], [0.429, 5.288, 8.125], [9.016, -0.128, 13.83], [3.124, 0.401, 6.811], [3.268, 7.054, 7.549], [10.224, 7.682, 13.39], [2.18, 3.729, 11.242], [6.716, 7.181, 11.136], [9.973, 4.476, 5.833], [5.231, 6.403, 11.259], [5.354, 3.411, 15.033], [5.882, 6.712, 7.378], [2.176, 6.735, 11.84], [9.219, 7.593, 12.123], [7.429, 10.133, 10.099], [1.796, 0.036, 7.681], [5.55, 1.588, 6.261], [4.544, 6.226, 8.136], [1.741, 7.753, 10.66], [3.195, 3.532, 8.228], [9.081, 6.731, 9.666], [7.175, 4.916, 12.829], [2.216, 3.873, 15.805], [5.717, 5.077, 12.113], [1.057, 1.199, 8.576], [6.973, 10.341, 8.587], [4.412, 6.795, 5.251], [4.245, 4.676, 7.754], [9.366, 8.758, 5.399], [4.045, 2.17, 8.336], [3.824, 6.798, 12.051], [7.913, 9.271, 5.98], [8.308, 4.665, 6.156], [7.144, 5.593, 5.352], [2.264, 9.379, 8.727], [2.982, 3.373, 12.612], [2.872, 6.86, 5.972], [5.365, 10.351, 8.229], [4.745, 6.304, 9.728], [7.734, 9.245, 7.628], [3.801, 9.313, 10.764], [6.051, 6.814, 5.766], [1.052, 2.591, 10.965], [7.751, 3.126, 6.13], [8.248, 0.741, 10.977], [10.026, 9.115, 14.07], [5.879, 9.677, 12.558], [9.695, 6.529, 14.53], [1.903, 3.441, 7.216], [8.312, 5.21, 11.726], [0.908, 4.65, 6.693], [1.637, 5.249, 11.516], [4.427, 10.167, 11.969], [0.64, 10.018, 6.71], [0.274, 8.526, 6.219], [4.538, 0.976, 7.379], [0.611, 1.266, 10.149], [1.712, 7.989, 5.581], [8.913, 0.039, 12.234], [0.596, 4.843, 17.711], [2.083, 5.112, 21.728], [10.268, 1.641, 19.324], [10.056, 1.617, 21.521], [6.967, 9.595, 17.554], [2.084, 8.613, 21.731], [4.599, 1.75, 19.309], [4.822, 4.946, 19.479], [5.986, 4.801, 17.603], [10.001, 5.256, 19.413], [9.599, 1.186, 14.501], [3.55, 8.611, 23.128], [6.214, -0.132, 22.026], [7.33, 1.619, 21.729], [4.802, 5.117, 21.544], [6.214, 6.866, 22.027], [8.394, 2.486, 16.062], [4.845, -0.135, 23.501], [7.798, 7.588, 15.881], [7.66, 3.368, 23.545], [0.114, 8.387, 19.218], [3.656, 0.062, 19.635], [3.73, 5.284, 17.706], [7.327, 8.618, 21.731], [0.9, 1.891, 17.779], [3.55, 1.611, 23.128], [8.807, 1.616, 23.109], [10.099, 6.867, 23.476], [7.658, -0.131, 23.544], [10.055, 5.116, 21.521], [3.549, 5.111, 23.126], [4.802, 8.617, 21.545], [0.891, 6.624, 19.979], [2.196, 3.353, 18.023], [2.402, 6.861, 23.545], [8.579, 0.519, 18.822], [2.402, 3.362, 23.544], [4.845, 6.863, 23.502], [0.97, -0.138, 22.009], [8.822, 3.504, 18.831], [0.548, 5.037, 15.794], [0.97, 3.361, 22.006], [4.261, 8.655, 17.485], [2.401, -0.139, 23.549], [7.445, 3.373, 17.501], [8.807, 5.115, 23.109], [2.099, 8.273, 16.736], [7.31, 6.025, 14.053], [10.1, 3.363, 23.477], [9.12, 6.932, 18.988], [10.097, -0.134, 23.477], [4.845, 3.365, 23.502], [2.984, 1.177, 14.807], [4.803, 1.618, 21.545], [2.2, 8.234, 18.842], [7.507, 10.016, 14.311], [3.976, 8.656, 19.501], [5.268, 6.916, 19.727], [2.084, 1.61, 21.73], [5.873, 8.274, 16.426], [0.969, 6.862, 22.006], [8.806, 8.616, 23.109], [3.411, 2.981, 14.522], [7.329, 5.117, 21.73], [1.679, 6.635, 15.788], [0.545, -0.144, 19.878], [7.66, 6.866, 23.543], [6.214, 3.367, 22.027], [10.055, 8.616, 21.521], [0.778, 3.38, 19.884], [10.187, 3.467, 14.795], [3.766, 2.198, 17.576], [9.406, 2.416, 15.121], [6.263, -0.033, 19.779], [4.867, 1.073, 11.243], [4.901, 5.501, 17.008], [5.148, 6.436, 16.085], [3.422, 3.456, 19.712], [2.455, 9.42, 15.193], [7.125, 0.236, 18.531], [1.243, 7.247, 13.091], [6.051, 3.382, 19.846], [7.294, 3.512, 13.583], [6.271, 9.625, 13.877], [2.915, -0.119, 14.399], [5.89, 1.662, 11.919], [8.266, 6.322, 15.25], [5.387, 9.17, 14.795], [6.464, 1.551, 17.96], [0.273, 8.691, 17.286], [6.118, 2.957, 14.022], [3.294, -0.372, 13.089], [5.56, 1.968, 13.237], [8.565, 5.19, 16.205]]}, "run_times": ["melt and quench of 2 cells with the learned potential PET-MAD, 64 runs (166 atoms): 1,981 to 5,864 s each on 4 vCPUs (AMD EPYC, Intel Xeon).", "r²SCAN relaxation, 127 runs (166 atoms): 99 to 917 s each on 16 vCPUs (AMD EPYC, Intel Xeon).", "HSE06 single point, 4 runs (166 atoms): 399 to 1,049 s each on 16 vCPUs (AMD EPYC, Intel Xeon)."]}